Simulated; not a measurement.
{"formula": "NaSn2SbCl8", "space_group": "P2/m", "property": "Mössbauer parameters", "of": {"nucleus": "119Sn"}, "method": {"name": "r²SCAN+rVV10", "program": "dft", "known_error": "In our tests its isomer shifts missed 27 measured ones by 0.12 mm/s on average, and its splittings were typically a quarter off, and too large for tin(II)."}, "notes": ["The parameters are for atoms at rest. Velocities are for the γ ray of 23.87 keV. The splitting has the sign of eQVzz, for the excited level's tabulated quadrupole moment Q of −132 mb (Stone, IAEA, INDC(NDS)-0833, 2021).", "The isomer shift is against CaSnO₃ or SnO₂, from the density at the nucleus by a straight line that is fitted to the measured shifts of 27 sites. How well it ranks similar crystals hasn't been tested.", "Spin–orbit coupling is left out, which can move the gradients at and beside Sn and Sb. In our tests it moved some heavy elements' by next to nothing, and Bi's in Bi₂Se₃ by over half.", "The remaining notes are on the crystal's structure and ground state.", "The gap of a halide in r²SCAN+rVV10 is typically 25 to 35% too narrow, by our tests.", "With spin–orbit coupling a gap in r²SCAN+rVV10 is usually too narrow, so it needn't be nearer the real one than the gap without."], "values": {"sites": {"Sn": {"isomer_shift_mm_per_s": 4.28, "quadrupole_splitting_mm_per_s": 0.34, "Vzz_1e21_V_per_m2": -4.08, "asymmetry": 0.33, "Vzz_axis": "along b"}}}, "structure": {"cell": {"a": 6.368, "b": 8.133, "c": 6.662, "beta": 91.33}, "sites": [["Na", "1a", 0, 0, 0], ["Sn", "2l", 0.5, 0.2466, 0.5], ["Sb", "1b", 0, 0.5, 0], ["Cl", "2m", 0.2659, 0, 0.6518], ["Cl", "2n", 0.2223, 0.5, 0.6713], ["Cl", "4o", 0.2415, 0.2577, 0.1468]], "relaxed_in": "r²SCAN+rVV10", "starting_structure": "a calculated one from the Alexandria database"}, "ground_state": {"method": "r²SCAN+rVV10", "program": "dft", "energy_above_hull_meV_per_atom": 63, "magnetic_order": "none"}, "notes_on_the_results": {"notes": ["By Löwdin's projections, Sn's valence shell holds 1.94 s and 1.30 p electrons, of which the p orbital along the axis of Vzz holds 0.46 electrons, and the two across it 0.42 each on average. These counts move charge from anions to cations, so they compare only between sites with like neighbours, and to about 0.03 electron. In our tests an imbalance of under 0.2 electron followed the gradient poorly. In a few test crystals an s electron was worth about +3.6 mm/s of shift, and a p electron −0.4."]}, "run_times": {"this_property": ["r²SCAN+rVV10 single point with electric field gradients (12 atoms, 108 k-points): 14 s on 16 vCPUs (Intel Xeon).", "r²SCAN+rVV10 single point (12 atoms, 108 k-points): 8 s on 16 vCPUs (AMD EPYC).", "Together these used 5.9 vCPU-minutes."]}}